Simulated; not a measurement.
{"property": "adsorption energy", "adsorbate": "AlEt3", "adsorbate_name": "triethylaluminium", "adsorbate_formula": "C6H15Al", "surface": "Mo(110), with half a layer of O in threefold hollows (2×1)", "series": ["Adsorption of compounds of Al on Mo(110), with half a layer of O in threefold hollows (2×1), changing the ligands", "Adsorption of AlEt3 on metals with adsorbed O, changing the metal, with its usual cover of O", "Adsorption of AlEt3 on the metals, nitrides and oxides that meet in selective deposition, changing the surface"], "definition": "The energy of the slab with one adsorbate, less those of the relaxed clean slab and the free adsorbate, so that a negative one means binding. It has no zero-point, thermal or spin–orbit term.", "method": "Plane-wave PAW DFT, with a dipole correction and Gaussian smearing of 0.2 eV, extrapolated to none. r²SCAN+rVV10 relaxed the slabs at a cutoff of 570 eV with a Γ-centred 3×3 mesh. rev-vdW-DF2 and vdW-DF2 each relaxed the lowest structure and its references again, with no search of its own (so a looser form may be lower in it) and with the slab scaled to its own lattice, at 510 eV (570 for vdW-DF2). The free adsorbate is in a box, at Γ with 0.01 eV of smearing, relaxed from a conformer that the learned potential OrbMol chose. The DFT code's cutoffs are the middle of a smooth edge, and its single points have its search for lower electronic states. The slab's runs have no spin.", "slab": "The slab was cut from the bulk crystal, with 4 atomic layers. The lowest 2 are held at the bulk's places. Its cell has 64 Mo and 8 O, and one adsorbate on one side, which is 0.89 per nm².", "search": "The learned potential PET-MAD with D3 and another learned potential proposed poses from 240 starts and 48 further moves. DFT took a few steps in 13 trials, and went on to relax 7. The search was for the whole molecule, and didn't look for its reactions, whose products may lie much lower. Starts were put in contact, so a barrier may lie between the gas and a structure here.", "known_errors": "This sort of face wasn't checked against measurements. On others r²SCAN+rVV10 mostly bound small adsorbates too strongly, with mean errors of 23% for atoms, radicals and CO on bare metals, 31% for other molecules there and 41% on bare conducting compounds. Against the RPA on its own structures, on Cu, Ru, Mo and TiN, r²SCAN+rVV10 bound molecules more strongly by 0.42 eV on average (44%, in 38 cases), and atoms and radicals by 0.45 eV (12%, in 17). rev-vdW-DF2 did so by 21% and 13%. In 70 random cases, two searches that were at least as thorough as this one differed by over 0.05 eV in five (by up to 1.2 eV, or about 50%), and in a sixth only one of them found a minimum with the molecule whole. So a lower structure is missed in a few per cent or more. In 25 cases, 1.3 to 2 times the area moved the energy by 0.02 eV on average (1%), and 0.19 at most. On ten metallic faces two more held layers moved CO's and O's energies by 0.06 eV on average (2%), and by 0.13 at most.", "notes": ["The pattern of O is borrowed from W(110).", "The energies count from a single molecule, but its vapour can be largely dimers or larger clusters, from which it would bind less strongly."], "adsorption_energy_eV": {"r²SCAN+rVV10": -1.83, "rev-vdW-DF2": -1.53, "vdW-DF2": -1.15}, "agreement": "The 3 functionals agree on the sign. They span 0.68 eV, or 37% of r²SCAN+rVV10's value.", "lower_product_from_another_start": {"about": "So in r²SCAN+rVV10 the whole adsorbate is at best metastable. The barrier to this wasn't calculated and may be high, and other products may lie lower.", "binding": "It is split into C4H10Al (bonded to the surface's O) and C2H5 (bonded to the surface's Mo). Within the adsorbate 1 Al–C bond opened.", "energy_from_the_same_zero_eV": {"r²SCAN+rVV10": -2.99, "rev-vdW-DF2": -2.6, "vdW-DF2": -2.0}}, "log10_of_the_desorption_rate_per_s": {"about": "Only an estimate, which takes the binding energy for the barrier. Its prefactor of 1e16 per second is assumed, and could be off by two or three powers of ten. Each 0.1 eV of error in the energy is about another, and r²SCAN+rVV10 mostly binds too strongly, so the true rate is probably higher, and may lie outside the range. A reaction may come first.", "150 °C": {"r²SCAN+rVV10": -6, "range_over_the_functionals": [-6, 2]}, "300 °C": {"r²SCAN+rVV10": 0, "range_over_the_functionals": [0, 6]}}, "in_r²SCAN+rVV10": {"geometry": {"about": "A bond here is a distance within 0.4 Å of the sum of two covalent radii, or 0.3 Å with H.", "binding": "Its Al is bonded to 1 O of the surface; 1 of its H is bonded to 1 Mo of the surface; 1 of its C is bonded to 1 Mo of the surface.", "bonds_to_the_surface": {"adsorbate Al (which had bonds to 3 C) to surface O (which had bonds to 3 Mo)": {"ang": [1.86], "bond_index_ICOBI": [0.48]}, "adsorbate H (which had bonds to 1 C) to surface Mo (which had 1 O among its neighbours)": {"ang": [2.01], "bond_index_ICOBI": [0.09]}, "adsorbate C (which had bonds to 1 C, 2 H and 1 Al) to surface Mo (which had 1 O among its neighbours)": {"ang": [2.57], "bond_index_ICOBI": [0.2]}}, "height_of_its_lowest_C_over_the_outermost_O_ang": 1.48, "its_most_changed_bonds_free_and_adsorbed_ang": {"Al–C": [[1.963, 2.065], [1.963, 2.031], [1.963, 1.966]], "C–H": [[1.098, 1.142], [1.099, 1.117], [1.092, 1.096], [1.093, 1.095]]}, "angles_free_and_adsorbed_deg": {"at its bonded Al": [[119.9, 120.0, 120.1], [107.6, 112.0, 112.1]]}, "largest_move_in_the_slab_but_for_H_ang": {"O": 0.18}, "shortest_distance_to_its_periodic_images_ang": 5.13}, "parts_of_the_energy_eV": {"straining_the_slab": 0.49, "straining_the_adsorbate": 1.04, "between_its_periodic_images_without_the_slab": -0.01, "joining_the_two_in_those_shapes": -3.35}, "rVV10's_term_within_the_whole_eV": -0.79, "bader_charges_e": {"net_on_the_adsorbate's_atoms": 0.27, "at_its_closest_bonds_before_and_after": {"adsorbate Al (which had bonds to 3 C)": [2.32, 2.41], "surface O (which had bonds to 3 Mo)": [-1.09, -1.35], "adsorbate H (which had bonds to 1 C)": [-0.03, -0.11], "adsorbate C (which had bonds to 1 C, 2 H and 1 Al)": [-0.7, -0.67]}}, "dipole_of_the_free_adsorbate_debye": 0.01, "work_function_clean_and_covered_eV": [5.17, 4.65], "d_band_centre_of_the_clean_site_from_the_fermi_level_eV": {"Mo": -0.37}, "other_relaxed_structures": [{"binding": "Its Al is bonded to 1 O of the surface; 1 of its C is bonded to 1 Mo of the surface; 1 of its H is bonded to 1 Mo of the surface.", "closest_bonds": ["adsorbate Al (which had bonds to 3 C) to surface O (which had bonds to 3 Mo), 1.86 Å", "adsorbate C (which had bonds to 1 C, 2 H and 1 Al) to surface Mo (which had 1 O among its neighbours), 2.48 Å"], "energy_from_the_same_zero_eV": -1.81}, {"binding": "Its Al is bonded to 1 O of the surface; 1 of its H is bonded to 1 Mo of the surface; 1 of its C is bonded to 1 Mo of the surface.", "closest_bonds": ["adsorbate Al (which had bonds to 3 C) to surface O (which had bonds to 3 Mo), 1.88 Å", "adsorbate H (which had bonds to 1 C) to surface Mo (which had 1 O among its neighbours), 2.12 Å"], "energy_from_the_same_zero_eV": -1.76}, {"binding": "Its Al is bonded to 1 O of the surface.", "closest_bonds": ["adsorbate Al (which had bonds to 3 C) to surface O (which had bonds to 3 Mo), 1.89 Å"], "energy_from_the_same_zero_eV": -1.75}], "structure": {"about": "In Å, from the slab's nearest atom, with z along the outward normal.", "cell_ang": [[10.891, 0.0, 0.0], [-3.63, 10.268, 0.0], [0.0, 0.0, 29.0]], "adsorbate": ["Al -1.15 0.23 1.45", "C -2.67 2.57 2.37", "C -2.85 1.39 1.41", "H -3.61 3.12 2.50", "H -2.35 2.22 3.35", "H -1.92 3.28 2.00", "H -3.47 1.85 0.56", "H -3.59 0.68 1.79", "C 1.41 0.03 2.82", "C 0.02 0.68 2.96", "H 1.94 0.42 1.95", "H 2.04 0.22 3.69", "H 1.35 -1.05 2.70", "H -0.45 0.37 3.91", "H 0.13 1.77 3.04", "C -2.90 -1.87 2.47", "C -1.73 -1.72 1.49", "H -2.75 -1.26 3.37", "H -3.85 -1.56 2.03", "H -3.03 -2.90 2.80", "H -1.90 -2.44 0.66", "H -0.80 -2.11 1.92"], "nearest_atoms_of_the_slab": ["O 0.00 0.00 0.00", "Mo -2.39 1.56 -1.11", "Mo -1.55 -1.04 -1.16", "Mo -5.00 1.50 -1.22", "O -0.80 2.53 -0.06", "O -4.61 -2.71 -0.10", "Mo -3.19 -3.65 -1.23", "Mo -0.56 -3.54 -1.27", "O 0.84 -2.67 -0.08", "O -1.86 5.02 -0.09", "O -5.52 -0.14 -0.09", "Mo -3.27 4.18 -1.28", "O -6.40 2.44 -0.09", "Mo -4.11 -1.08 -1.22", "O -3.69 -5.27 -0.09", "Mo 0.49 1.56 -1.26", "Mo 1.36 -1.04 -1.20", "Mo 3.06 1.64 -1.28", "Mo -0.43 4.10 -1.23", "Mo -5.87 4.07 -1.21"]}}, "as_the_other_functionals_relaxed_it": {"rev-vdW-DF2": {"lattice_longer_by_percent": 0.1, "bond_from_its_Al_to_O_ang": 1.88}, "vdW-DF2": {"lattice_longer_by_percent": 2.7, "binding": "Its Al is bonded to 1 O of the surface.", "bond_from_its_Al_to_O_ang": 1.98}}, "orbital_levels_from_the_vacuum_eV": {"about": "An empty level within 1.2 eV of the vacuum is left out.", "r²SCAN+rVV10": {"free_adsorbate": {"highest_filled": -5.91}}}, "runs_below": "They are those on the slab with its adsorbate, and any that ran out of memory. The references' had like inputs, and are left out with their warnings. The first steps were stopped after six on purpose, which the DFT code can call a failure.", "run_times": ["relaxations with a learned potential, and not DFT (94 atoms): 31 s on one shared H100.", "search for poses with the learned potential PET-MAD-S 1.6.0 and D3 (94 atoms): 1,159 s on 16 vCPUs (AMD EPYC).", "r²SCAN+rVV10 first steps from several poses in the DFT code, 4 runs (94 atoms): 1,633 to 2,298 s each on 8 vCPUs (AMD EPYC, Intel Xeon).", "r²SCAN+rVV10 relaxation, 7 runs (94 atoms): 665 to 2,672 s each on 8 vCPUs (AMD EPYC, Intel Xeon).", "r²SCAN+rVV10 single point, 5 runs (94 atoms): 237 to 769 s each on 16 vCPUs (AMD EPYC, Intel Xeon).", "run in the DFT code that needed more memory, 3 runs: 108 to 353 s each on 8 vCPUs (AMD EPYC, Intel Xeon).", "rev-vdW-DF2 relaxation, 2 runs (94 atoms): 838 to 1,262 s each on 8 vCPUs (AMD EPYC, Intel Xeon).", "rev-vdW-DF2 single point, 2 runs (94 atoms): 111 to 218 s each on 16 vCPUs (AMD EPYC, Intel Xeon).", "vdW-DF2 relaxation, 2 runs (94 atoms): 421 to 2,584 s each on 16 vCPUs (AMD EPYC, Intel Xeon).", "vdW-DF2 single point, 2 runs (94 atoms): 76 to 142 s each on 16 vCPUs (AMD EPYC, Intel Xeon)."]}